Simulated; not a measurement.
{"formula": "C14H11ClN2OS", "space_group": "P-1", "property": "effective masses", "method": {"name": "r²SCAN+rVV10 without spin–orbit coupling or phonons, as the bare bands' conductivity masses, averaged over each edge's carriers at 300 K", "program": "The DFT code and BoltzTraP2 26.3.1"}, "notes": ["A carrier's mass is the harmonic mean over directions.", "The distance to the next band is the least at one k-point, among the states within 0.1 eV of the edge.", "Values are capped at 50 mₑ. A heavier mass is only rough, and the interpolation's noise can make it far too light.", "Coordinates of k are in the reciprocal axes of the conventional cell.", "The remaining notes are on the crystal's structure and ground state.", "In a crystal of molecules, the gap in r²SCAN+rVV10 was typically 35 to 45% narrower than by G₀W₀ in our tests."], "values": {"electron_mass_mₑ": 4.9, "electron_masses_by_direction_mₑ": {"at 18° from the normal to the ab plane": 2.0, "at 24° from a": 11, "at 7° from b": 36}, "electron_density_of_states_mass_mₑ": 5.9, "effective_density_of_conduction_states_at_300_K_per_cm3": 3.6e+20, "conduction_bottom_at": "zone-boundary point k = (0.5, 0.5, 0)", "distance_to_the_next_conduction_band_eV": 0.17, "hole_mass_mₑ": 5.8, "hole_masses_by_direction_mₑ": {"at 2° from [110]": 2.1, "at 12° from the normal to the ab plane": 26, "at 15° from [1−10]": "over 50"}, "hole_density_of_states_mass_mₑ": 9.5, "effective_density_of_valence_states_at_300_K_per_cm3": 7.4e+20, "valence_top_at": "zone-boundary point k = (0, 0.5, 0)", "distance_to_the_next_valence_band_eV": 0.09}, "structure": {"cell": {"a": 7.467, "b": 8.708, "c": 10.911, "alpha": 82.42, "beta": 70.72, "gamma": 69.78}, "sites": [["C", "2i", 0.0309, 0.3099, 0.0605], ["C", "2i", 0.064, 0.3791, 0.1554], ["C", "2i", 0.0963, 0.5213, 0.7513], ["C", "2i", 0.1641, 0.6566, 0.9412], ["C", "2i", 0.2386, 0.8111, 0.2692], ["C", "2i", 0.2466, 0.0589, 0.3587], ["C", "2i", 0.252, 0.1353, 0.4603], ["C", "2i", 0.2501, 0.8964, 0.3739], ["C", "2i", 0.2589, 0.0536, 0.5777], ["C", "2i", 0.2536, 0.8138, 0.4923], ["C", "2i", 0.2585, 0.8925, 0.5931], ["C", "2i", 0.2914, 0.4903, 0.7531], ["C", "2i", 0.2868, 0.8278, 0.032], ["C", "2i", 0.3262, 0.5569, 0.8485], ["H", "2i", 0.0693, 0.4688, 0.6772], ["H", "2i", 0.1548, 0.2318, 0.9873], ["H", "2i", 0.1429, 0.6754, 0.1378], ["H", "2i", 0.2165, 0.3555, 0.1557], ["H", "2i", 0.2326, 0.1283, 0.2708], ["H", "2i", 0.2514, 0.6889, 0.5044], ["H", "2i", 0.2638, 0.1149, 0.6562], ["H", "2i", 0.264, 0.8289, 0.6848], ["H", "2i", 0.3797, 0.9532, 0.1283], ["H", "2i", 0.4166, 0.414, 0.6795], ["H", "2i", 0.4775, 0.5328, 0.8509], ["O", "2i", 0.1761, 0.6937, 0.2923], ["N", "2i", 0.1947, 0.7172, 0.0451], ["N", "2i", 0.3015, 0.8725, 0.1445], ["S", "2i", 0.3786, 0.9157, 0.8896], ["Cl", "2i", 0.2485, 0.3369, 0.4375]], "relaxed_in": "r²SCAN+rVV10", "starting_structure": "a measured one from the Crystallography Open Database"}, "ground_state": {"method": "r²SCAN+rVV10", "program": "dft", "energy_above_hull_meV_per_atom": 238, "magnetic_order": "none"}, "notes_on_the_results": {"notes": ["Holes, whose edge lies at the zone-boundary point k = (0, 0.5, 0): 2.11 mₑ at 2° from [110], 26.1 at 12° from the normal to the ab plane and 220 at 15° from [1−10], with a harmonic mean of 5.81. Their density-of-states mass, with all bands and valleys, is 9.54 mₑ. At the edge's own wavevector, the next band lies 0.28 eV lower. Among the states within 0.1 eV of the edge, that vertical distance falls to about 0.09 eV.", "The remaining notes are on the crystal's structure and ground state.", "Its volume ends 6% smaller than in the measured structure from which it began. The calculation leaves out thermal and zero-point expansion."], "on_the_method": {"known_error": "We have no test on crystals of molecules or on bands as narrow as its electrons' and holes', whose masses depend strongly on the functional, and whose real carriers often hop as small polarons."}}, "run_times": {"this_property": ["r²SCAN+rVV10 single point with band energies, 5 runs (60 atoms, 18 k-points): from 32 s (bands at 52 k-points) to 2.2 min (bands at 320 k-points) on 16 vCPUs (Intel Xeon), summing to 6.8 min.", "BoltzTraP2, band interpolation and Boltzmann transport (60 atoms, 6 bands, 579 irreducible k-points): 4 s on 4 vCPUs (AMD EPYC).", "Together these used 1.8 vCPU-hours."]}}